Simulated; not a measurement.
{"formula": "Cd3ZnTe4", "space_group": "P-43m", "property": "point defect", "of": {"defect": "Cd on Zn's site"}, "method": {"name": "DD-RSH-CAM supercell at one k-point, with the atoms relaxed from where r²SCAN+rVV10 left them after a search in PBEsol, and corrected for its size, with r²SCAN+rVV10's changes of energy in a larger supercell of 96 atoms", "program": "VASP 6.6.1, with our DFT code for the band gap and the permittivities, and pydefect 0.10.1 for the correction", "known_error": "This sort of defect wasn't checked systematically, but donors' levels deeper than 0.1 eV were 0.4 eV from measured ones on average, and anion vacancies' 0.2 eV; those tests had no larger supercell and no relaxation in the hybrid."}, "notes": ["Charges from +2 to −2 were calculated, in a supercell of 48 atoms whose images lie 11.1 Å apart. There, at one mean-value k-point, away from Γ, VASP relaxed 15 defect structures with PBEsol, and then, with r²SCAN+rVV10, the best at each charge that the defect held. A relaxation stops, often at its first step in the second functional, once it is predicted to gain under 4 meV more in the first or 8 meV in the second, and that gain is counted. One that runs out of steps may have up to 50 meV left. The size correction (after Kumagai and Oba) uses a static permittivity of 10.5.", "An electron that might trap itself beside it wasn't sought. Only the nearest neighbours are listed, so longer bonds may be left out.", "The remaining notes are on the crystal's structure and ground state.", "The gap in r²SCAN+rVV10 is typically 20 to 30% too narrow, by our tests.", "With spin–orbit coupling a gap in r²SCAN+rVV10 is usually too narrow, so it needn't be nearer the real one than the gap without."], "structure": {"cell": {"a": 6.406}, "sites": [["Cd", "3c", 0, 0.5, 0.5], ["Zn", "1a", 0, 0, 0], ["Te", "4e", 0.2393, 0.2393, 0.2393]], "relaxed_in": "r²SCAN+rVV10", "starting_structure": "an ordered model of a disordered alloy, made by putting other elements into a structure from the Materials Project or the Crystallography Open Database and relaxing it with the learned potential PET-OMat"}, "values": {"host_band_gap_eV": 2.12, "stable_charges": [0], "transition_levels": []}, "ground_state": {"method": "r²SCAN+rVV10", "program": "our DFT code", "energy_above_hull_meV_per_atom": 8, "magnetic_order": "none"}, "notes_on_the_results": {"notes": ["VASP then relaxed the perfect cell and two of the defect's structures in DD-RSH-CAM, on the same lattice but without dispersion forces. The perfect cell's atoms moved by up to 0.02 Å, which gained 0.02 eV, and the defect's structures were given the same moves beforehand. The valence-band top is the perfect cell's highest level, moved by r²SCAN's step from its k-point to the true top, and the gap of 2.1 eV is DD-RSH-CAM's by our DFT code. These values leave out spin–orbit coupling, which narrows the ground state's gap by 0.26 eV. DD-RSH-CAM's share of exact exchange falls from 100% at short range to 13% at long range, which is the inverse of the crystal's electronic permittivity, and is half way between at 0.4 Å.", "With r²SCAN+rVV10, VASP also relaxed the states that are stable or nearly so in a larger supercell, of 96 atoms whose images lie 15.7 Å apart, and corrected them likewise. That changed their energies by 0.00 eV at 0. DD-RSH-CAM wasn't run in that cell, and its energies at those charges are given the same changes.", "The defect is neutral at every Fermi level, with no level found in the gap. No positive state was found to be stable in the gap (though the crossing (+2/0) lies only 0.49 eV inside the valence band). No negative state was found to be stable in the gap.", "Counting from the valence-band top, the study from r²SCAN+rVV10's energies, in HSE06's gap of 1.7 eV, has no level in the gap.", "At a charge of 0, it has 4 Te at 2.80 Å, where Zn had 4 Te at 2.67 Å.", "The defect's own relaxation in DD-RSH-CAM gained 0.04 eV at +2 and 0.00 eV at 0."]}, "run_times": {"this_property": ["Our DFT code, r²SCAN DFPT permittivity and Born charges with their ground state (8 atoms, 5×5×5 k-mesh, 7×7×7 k-mesh for the density and further k-points of its own for the field's response): 44 s on 16 vCPUs (AMD EPYC).", "Our DFT code, RPA@r²SCAN dielectric matrix at one q-point with its ground state (8 atoms, 4 k-points, 1,097 empty bands, 150 eV screening cutoff): 21 s on 16 vCPUs (AMD EPYC).", "Our DFT code, DD-RSH-CAM single point (8 atoms, 54 k-points): 38 s on 16 vCPUs (AMD EPYC).", "Our DFT code, DD-RSH-CAM's screened stand-in single point with band energies (8 atoms, 54 k-points, bands at 1 k-point): 50 s on 16 vCPUs (AMD EPYC).", "Our DFT code, r²SCAN single point, 2 runs (8 atoms): 6 s (32 k-points) and 8 s (128 k-points) on 4 vCPUs (AMD EPYC).", "Our DFT code, r²SCAN single point with band energies, 3 runs (8 atoms): from 8 s (32 k-points, bands at 19 k-points) to 10 s (5×5×5 k-mesh, bands at 4 k-points) on 4 vCPUs (AMD EPYC), summing to 26 s.", "Our DFT code, HSE06 single point with band energies (8 atoms, 54 k-points, bands at 1 k-point): 37 s on 16 vCPUs (AMD EPYC).", "Our DFT code, r²SCAN DFPT Γ-point phonons, permittivity and Born charges with their ground state (8 atoms, 5×5×5 k-mesh, 7×7×7 k-mesh for the density and further k-points of its own for the field's response): 77 s on 16 vCPUs (AMD EPYC).", "pydefect, finite-size charge corrections, 14 runs: 2 to 3 s each on 4 vCPUs (AMD EPYC), summing to 29 s.", "Its runs, timed or not, include those on the perfect crystal, and the semilocal search for the defect's structures."]}}